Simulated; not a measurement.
{"formula": "CdZn2Te3", "space_group": "Cc", "property": "point defect", "of": {"defect": "Cd vacancy"}, "method": {"name": "HSE06 supercell at one k-point, with the atoms held where r²SCAN+rVV10 left them after a search in PBEsol, and corrected for its size", "program": "VASP 6.6.1, with our DFT code for the band gap and the permittivities, and pydefect 0.10.1 for the correction"}, "notes": ["Charges from +4 to −2 were calculated, in a supercell of 48 atoms whose images lie 11.6 Å apart. There, at one mean-value k-point, away from Γ, VASP relaxed 25 defect structures with PBEsol, and then, with r²SCAN+rVV10, the best at each charge that the defect held. A relaxation stops, often at its first step in the second functional, once it is predicted to gain under 4 meV more in the first or 8 meV in the second, and that gain is counted. One that runs out of steps may have up to 50 meV left. The size correction (after Kumagai and Oba) uses a static permittivity of 10.4 to 10.5 by axis.", "At a charge of 0 or above, the vacancy's holes can bond the anions around it in many ways. So further starting structures brought those anions together, or moved one towards the empty site. The most promising new structures, if any, were also relaxed in r²SCAN+rVV10, and count where it finds them clearly lower. A still lower one isn't ruled out.", "The remaining notes are on the crystal's structure and ground state.", "The gap in r²SCAN+rVV10 is typically 20 to 30% too narrow, by our tests.", "With spin–orbit coupling a gap in r²SCAN+rVV10 is usually too narrow, so it needn't be nearer the real one than the gap without."], "caution": "Some of these results are doubtful; see the notes after them.", "values": {"host_band_gap_eV": 2.01, "stable_charges": null, "transition_levels": [{"charges": "+2/-1", "above_valence_band_eV": null, "below_conduction_band_eV": null}, {"charges": "-1/-2", "above_valence_band_eV": null, "below_conduction_band_eV": null}]}, "structure": {"cell": {"a": 7.614, "b": 13.23, "c": 7.596, "beta": 109.18}, "sites": [["Cd", "4a", 0, 0.086, 0], ["Zn", "4a", 0.0006, 0.4169, 0.0019], ["Zn", "4a", 0.0008, 0.2542, 0.5026], ["Te", "4a", 0.1092, 0.4183, 0.3699], ["Te", "4a", 0.133, 0.2598, 0.8716], ["Te", "4a", 0.1357, 0.0927, 0.3904]], "relaxed_in": "r²SCAN+rVV10", "starting_structure": "a calculated one from the Alexandria database"}, "ground_state": {"method": "r²SCAN+rVV10", "program": "our DFT code", "energy_above_hull_meV_per_atom": 5, "magnetic_order": "none"}, "notes_on_the_results": {"notes": ["VASP then ran HSE06 on five of the defect's structures and on the perfect cell, with the atoms held. Those are the states that were stable in r²SCAN or might become so, and the hybrid hasn't tested any other charge. The valence-band top is the perfect cell's highest level, moved by r²SCAN's step from its k-point to the true top, and the gap of 2.0 eV is HSE06's by our DFT code. These values leave out spin–orbit coupling, which narrows the ground state's gap by 0.27 eV.", "A carrier is widely spread in the hybrid. In so small a cell its exchange with itself and the size correction then make its level too deep, so that isn't settled. In our tests such acceptors came out 0.15 to 0.35 eV deeper than measured.", "As the Fermi level rises through the gap, the defect's charge seems to go from +2 to −1, then −2. (+2/−1) isn't settled: at a charge of 0, a further hole may well be held like the one before it, but this method can't show by how much. The charge of +2 may not be stable at all, since the state at a charge of 0 may lie lower. (−1/−2) isn't settled, and came out 0.58 eV above the valence-band top and 1.43 eV below the conduction-band bottom.", "Counting from the valence-band top, the study from r²SCAN+rVV10's energies, in the same gap, has (+2/−1) at 0.08 eV; (−1/−2) shallow, about 0.22 eV from the valence-band top by a hydrogen-like model.", "At a charge of −2, its 4 nearest Te (at first 2.81 Å away) move about 0.3 Å inwards. At a charge of −1, with one unpaired electron, its 4 nearest Te (at first 2.81 Å away) move about 0.3 Å inwards. At a charge of +2, one Te atom nearby moves 3.3 Å, into the empty site, and then has 3 Te at 2.90 to 2.96 Å.", "At a charge of −1 a carrier has a wide orbital, which in so small a cell gains up to 0.09 eV too much by exchange with itself, so it may be bound that much less.", "These further numbers aren't settled. By HSE06's own states, at +3, +2, +1, −1 and −2, (+2/−1) lies 0.11 eV above the valence-band top. The energy of so spread a hole depends on the cell. At its one k-point, the perfect crystal's highest filled level lies 0.08 eV below the valence-band top, and the hole gains up to 0.09 eV by exchange with itself.", "At a charge of +2 it has in effect become Te on Cd's site beside a vacancy of Te. No barrier to that change was calculated, so a plain vacancy may persist, with other levels. Only the nearest neighbours are listed, so longer bonds may be left out."], "on_the_method": {"known_error": "This sort of defect wasn't checked systematically, but donors' levels deeper than 0.1 eV were 0.3 eV from measured ones on average, and anion vacancies' 0.5 eV."}}, "run_times": {"this_property": ["Our DFT code, r²SCAN single point, 2 runs (12 atoms): 14 s (3×3×3 k-mesh) and 1.9 min (5×5×5 k-mesh) on 4 vCPUs.", "Our DFT code, r²SCAN single point with band energies (12 atoms, 3×3×3 k-mesh, bands at 72 k-points): 14 s on 16 vCPUs (AMD EPYC).", "Our DFT code, r²SCAN single point with band energies (12 atoms, 3×3×3 k-mesh, bands at 5 k-points): 17 s on 4 vCPUs (Intel Xeon Platinum 8488C).", "Our DFT code, HSE06 single point (12 atoms, 3×3×3 k-mesh): 80 s on 16 vCPUs (Intel Xeon).", "Our DFT code, r²SCAN single point with band energies (12 atoms, 4×4×4 k-mesh, bands at 4 k-points): 27 s on 4 vCPUs (Intel Xeon Platinum 8488C).", "Our DFT code, r²SCAN DFPT Γ-point phonons, permittivity and Born charges with their ground state (12 atoms, 36 k-points, 135-point k-mesh for the density and further k-points of its own for the field's response): 2.5 min on 16 vCPUs (AMD EPYC).", "pydefect, finite-size charge corrections, 22 runs: 2 to 3 s each on 4 vCPUs (AMD EPYC), summing to 48 s.", "Its runs, timed or not, include those on the perfect crystal, and the semilocal search for the defect's structures."]}}